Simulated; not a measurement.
{"formula": "CrTi4Te8", "space_group": "C2/m", "property": "plasma frequency and Fermi velocity", "method": {"name": "r²SCAN+rVV10", "program": "The DFT code and BoltzTraP2 26.3.1", "known_error": "In our tests on 28 metals, its plasma frequencies missed the measured ones by 13% in the median and were mostly too high, most of all in the magnets Fe and FeSn, at 1.7 and 2.6 times the measured."}, "notes": ["BoltzTraP2 interpolated the bands from 1305 irreducible k-points. The sums over the Fermi surface are at 300 K, without spin–orbit coupling. The plasma frequency is Drude's, unscreened. All electrons are taken to have one mean free path λ, which isn't calculated. Correlations that make electrons heavier are left out.", "These are the figures of the magnetic order that is given, and can change much with that order.", "The remaining notes are on the crystal's structure and ground state.", "r²SCAN+rVV10 can give a metal moments that are too large, or that the real one lacks, and can choose the wrong order."], "caution": "The crystal's structure or ground state is in some doubt; see the notes after the results.", "values": {"plasma_frequency_eV": 1.2, "rms_fermi_velocity_1e5_m_per_s": 1.82, "resistivity_times_mean_free_path_1e-16_ohm_m2": 68.9, "lowest_plasma_frequency_eV": 0.85, "highest_plasma_frequency_eV": 1.42, "resistivity_times_mean_free_path_along_best_axis_1e-16_ohm_m2": 50.5, "resistivity_times_mean_free_path_along_worst_axis_1e-16_ohm_m2": 136, "spin_polarisation_of_current_percent": 78}, "structure": {"cell": {"a": 12.963, "b": 7.796, "c": 9.203, "beta": 133.52}, "sites": [["Cr", "2a", 0, 0, 0], ["Ti", "4h", 0, 0.2816, 0.5], ["Ti", "4i", 0.2589, 0, 0.0111], ["Te", "4i", 0.0318, 0, 0.3338], ["Te", "4i", 0.449, 0, 0.6748], ["Te", "8j", 0.2077, 0.25, 0.1735]], "relaxed_in": "r²SCAN+rVV10", "starting_structure": "a calculated one from the Materials Project"}, "ground_state": {"method": "r²SCAN+rVV10", "program": "dft", "energy_above_hull_meV_per_atom": 4, "magnetic_order": "ferromagnetic", "kind_of_order_is_decided_in_this_method": false}, "notes_on_the_results": {"notes": ["The plasma frequency is 1.42 eV along b, 1.25 at 12° from the normal to the ab plane and 0.85 at 12° from a, with a root mean square of 1.20.", "The resistivity times λ is 50.5 × 10⁻¹⁶ Ω m² along b, 61.1 at 12° from the normal to the ab plane and 136 at 12° from a, with a harmonic mean of 68.9.", "The mean plasma frequency is 1.13 eV for the majority spin and 0.39 eV for the minority spin, which add in squares. In these sums the two spins have 0.41 and 0.02 states per eV and atom, with root-mean-square velocities of 1.77 and 2.58 × 10⁵ m/s. With one relaxation time, the current's spin polarisation is 78%, in favour of the majority spin.", "The remaining notes are on the crystal's structure and ground state.", "The magnetic order is undecided, since the lowest states are too close to rank with confidence."]}, "run_times": {"this_property": ["r²SCAN+rVV10 single point with band energies, 9 runs (13 atoms, 256 k-points, spin-polarised): from 44 s (bands at 68 k-points) to 1.9 min (bands at 320 k-points) on 16 vCPUs (AMD EPYC), summing to 11 min.", "BoltzTraP2, band interpolation and Boltzmann transport, 4 runs (13 atoms): from 3 s (14 bands, 68 irreducible k-points) to 9 s (15 bands, 1,305 irreducible k-points) on 4 vCPUs (Intel Xeon), summing to 20 s.", "Together these used 3.0 vCPU-hours."]}}